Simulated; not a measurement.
{"formula": "Ge4Se3S", "space_group": "P-1", "property": "point defect", "of": {"defect": "N on Se's site", "site": ["Se", "2i", 0.2975, 0.8065, 0.8499]}, "method": {"name": "r²SCAN+rVV10 supercell at one k-point, searched from several starting structures in PBEsol, corrected for its size, and set against HSE06's band edges, with the energies of the states that are stable or nearly so from a larger supercell of 144 atoms", "program": "VASP 6.6.1, with our DFT code for the band edges and the permittivity, and pydefect 0.10.1 for the correction", "known_error": "Twenty-four acceptors' levels were 0.26 eV from measured ones on average, and mostly too deep, and localised holes were up to 0.8 eV too deep; formation energies were 0.5 eV off for Schottky and Frenkel pairs, nearly all in halides, and a like calculation of neutral oxygen vacancies was 0.8 eV off; those tests had no larger supercell, with which 21 acceptors' error fell from 0.22 to 0.16 eV."}, "notes": ["N₂ is taken as no richer than at 1000 K and 1 bar, and all else is at 0 K.", "The remaining notes are on the crystal's structure and ground state.", "The gap in r²SCAN+rVV10 is typically 20 to 30% too narrow, by our tests."], "caution": "Some of these results are doubtful; see the notes after them.", "structure": {"cell": {"a": 5.877, "b": 5.877, "c": 11.481, "alpha": 101.78, "beta": 102.24, "gamma": 100.62}, "sites": [["Ge", "2i", 0.1279, 0.2457, 0.1247], ["Ge", "2i", 0.2415, 0.6162, 0.6207], ["Ge", "2i", 0.244, 0.8698, 0.3799], ["Ge", "2i", 0.3624, 0.255, 0.8678], ["Se", "2i", 0.2074, 0.6968, 0.1511], ["Se", "2i", 0.2975, 0.8065, 0.8499], ["Se", "2i", 0.3034, 0.2988, 0.3547], ["S", "2i", 0.1889, 0.2113, 0.6501]], "relaxed_in": "r²SCAN+rVV10", "starting_structure": "an ordered model of a disordered alloy, made by putting other elements into a structure from the Materials Project or the Crystallography Open Database and relaxing it with the learned potential PET-OMat"}, "values": {"host_band_gap_eV": 1.45, "stable_charges": [0, -1], "further_charges_may_be_stable": true, "transition_levels": [{"charges": "0/-1", "above_valence_band_eV": 0.16, "below_conduction_band_eV": 1.29}], "formation_energy_with_fermi_level_at_valence_band_top_eV": {"+1": 2.62, "0": 2.29, "-1": 2.45}, "formation_energy_with_fermi_level_in_mid_gap_eV": 1.72, "growth_for_these_energies": {"favours_the_defect": "most", "chemical_potentials_from_elements_at_0_K_eV": {"N": -1.03, "Se": -0.48}, "in_equilibrium_with": ["the phases into which the crystal would decompose, in its place", "elemental Ge", "N₂ gas at 1000 K and 1 bar", "solid GeS₂ from the Materials Project"]}, "unpaired_electrons": {"0": 1, "-1": 0}}, "ground_state": {"method": "r²SCAN+rVV10", "program": "our DFT code", "energy_above_hull_meV_per_atom": 31, "magnetic_order": "none"}, "notes_on_the_results": {"notes": ["Charges from +1 to −1 were calculated, in a supercell of 64 atoms whose images lie 11.8 Å apart. There, at one mean-value k-point, away from Γ, VASP relaxed 48 defect structures with PBEsol, and then, with r²SCAN+rVV10, the best at each charge that the defect held. A relaxation stops, often at its first step in the second functional, once it is predicted to gain under 4 meV more in the first or 8 meV in the second, and that gain is counted. One that runs out of steps may have up to 50 meV left. The size correction (after Kumagai and Oba) uses a static permittivity of 17 to 22 by axis. Each of three sites of Se had its own search through the charges. The numbers here are for the site Se2, on which the defect costs least in r²SCAN+rVV10, to within 0.05 eV, at a charge of 0.", "Aligned by the mean electrostatic potential, HSE06's valence-band top lies 0.15 eV below r²SCAN+rVV10's, and its conduction-band bottom 0.21 eV above r²SCAN+rVV10's, whose gap is 1.10 eV with the supercell's settings. Unless it is said below, a deep level stays put while those edges move, so its depth changes by that edge's shift.", "With r²SCAN+rVV10, VASP also relaxed the states that are stable or nearly so in a larger supercell, of 144 atoms whose images lie 15.6 Å apart, and corrected them likewise. That changed their energies by −0.08 eV at 0, −0.02 eV at 0 with the hole trapped and −0.06 eV at −1. The results include those changes, while the structures, the relaxation that follows a capture and any other state's energy are the first cell's. Counting from the valence-band top, the first cell alone gave (0/−1) at 0.19 eV.", "At the level (0/−1) the hole is localised on and around one Ge (one with 1 N, 1 S and 1 Se neighbours), though it is at the point of spreading. Its energy is taken from the orbital that it empties, in the distorted cell with that orbital filled, since r²SCAN would spread it out, and moves with the valence-band top from r²SCAN to HSE06. It isn't known whether the defect can turn positive, since no starting structure put a second hole into the first one's distortion.", "At a charge of −1, it has 3 Ge at 1.93 Å, where Se had 3 Ge at 2.55 Å, and lies 0.5 Å off the site. At a charge of 0 the defect has the localised hole. 23% of its orbital is on one Ge, with 13% on one N, 7% on one Se and 6% on one S nearby. The Ge's bond to N, of 1.92 Å, shortens by 0.04 Å, its bond to S, of 2.55 Å, shortens by 0.14 Å, and its bond to Se, of 2.66 Å, shortens by 0.11 Å. The Ge moves 0.20 Å relative to those neighbours.", "These energies put the crystal 31 meV per atom above its competing phases of other formulas, so it is taken as level with them, which narrows the chemical potentials' range or fixes them.", "The following capture's numbers are only for information, and aren't settled, since the carrier is loosely trapped, and in GaN such a one's emission came out 0.8 eV too low. At a charge of 0 the defect can capture an electron from the conduction-band bottom, which frees 1.30 eV. The atoms then move, by 2.6 amu^½ Å in mass-weighted distance, and give 0.30 eV to phonons, so the emission peaks at 1.00 eV. Of that relaxation, 0.06 eV is the correction for the cell's size, mostly for the ions' polarisation beyond it. The motion and its forces are only those within the cell. By the forces that set off that motion, the phonons' mean energy is 38 meV, and so the Huang–Rhys factor is 7.8. That makes the band 0.25 eV wide at half its height in the cold, and 0.32 eV at 300 K. The two states' parabolas cross 0.84 eV up, which is the classical barrier to capture without light. Any error in HSE06's gap passes into these energies.", "The levels on the other sites are only for information, and are from r²SCAN+rVV10's energies in the first supercell, counted from HSE06's valence-band top. On Se1 it costs 0.01 eV more in mid-gap, and has (0/−1) at 0.20 eV. On Se3 it costs 0.05 eV more in mid-gap, and has (0/−1) at 0.23 eV.", "At a charge of +1, where it isn't stable, the last carriers may be the band's own, which only so small a cell holds near the defect. At a charge of 0 the hole is no deeper than so loose a carrier can come out too deep, so it may not be localised at all. In GaN, two holes that spread as far over their neighbours as this one still came out about 0.2 eV too deep in the larger supercell. Only the nearest neighbours are listed, so longer bonds may be left out. An element's sites are numbered in the order in which the structure lists them."]}, "run_times": {"this_property": ["Our DFT code, r²SCAN single point (16 atoms, 32 k-points): 13 s on 4 vCPUs (AMD EPYC).", "Our DFT code, r²SCAN single point (16 atoms, 140 k-points): 18 s on 16 vCPUs (AMD EPYC).", "Our DFT code, r²SCAN single point with band energies, 3 runs (16 atoms): from 8 s (60 k-points, bands at 4 k-points) to 20 s (32 k-points, bands at 133 k-points) on 16 vCPUs (AMD EPYC), summing to 41 s.", "Our DFT code, r²SCAN single point with band energies (16 atoms, 32 k-points, bands at 15 k-points): 17 s on 4 vCPUs (AMD EPYC).", "Our DFT code, HSE06 single point with band energies (16 atoms, 60 k-points, bands at 9 k-points): 6.8 min on 32 vCPUs (AMD EPYC).", "Our DFT code, r²SCAN DFPT Γ-point phonons, permittivity and Born charges with their ground state (16 atoms, 84 k-points, 216-point k-mesh for the density and further k-points of its own for the field's response): 7.6 min on 16 vCPUs (AMD EPYC).", "pydefect, finite-size charge corrections, 65 runs: 2 to 6 s each on 4 vCPUs (AMD EPYC), summing to 3.2 min.", "Its runs, timed or not, include those on the perfect crystal, and any on an element, but not those behind its hull of competing phases."]}}